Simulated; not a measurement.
{"formula": "BaCu2GeS4", "space_group": "P3_121", "property": "relaxed structure and ground state", "method": {"name": "revPBE", "program": "dft", "in_general": "The crystal is relaxed with density functional theory in a plane-wave PAW code, using revPBE, a GGA functional, with spin. DFT starts from a learned potential's guess (PET-MAD or PET-OMat) where that lies near the starting structure, and from the starting structure too where the guess goes far. A few collinear magnetic orders are tried wherever a moment survives, and the relaxation keeps the starting symmetry unless such an order lowers it. All this is at 0 K, for perfectly ordered crystals, without zero-point energy, spin–orbit coupling, a Hubbard U or long-range dispersion forces."}, "values": {"volume_Å3_per_atom": 22.79, "density_g_per_cm3": 4.24, "formation_energy_eV_per_atom": -0.776, "band_gap_eV": 0.87, "least_direct_gap_eV": 0.88, "magnetic_order": "none"}, "structure": {"cell": {"a": 6.342, "c": 15.7}, "sites": [["Ba", "3a", 0.4322, 0, "1/3"], ["Cu", "6c", 0.0704, 0.4265, 0.4225], ["Ge", "3b", 0.2884, 0, "5/6"], ["S", "6c", 0.0483, 0.5311, 0.0525], ["S", "6c", 0.095, 0.7632, 0.4985]], "relaxed_in": "revPBE", "starting_structure": "a measured one from the Crystallography Open Database", "before_relaxation": {"space_group": "P3_1", "cell": {"a": 6.215, "c": 15.534}, "sites": [["Ba", "3a", 0, 0.4363, 0], ["Cu", "3a", 0.0746, 0.4109, 0.7561], ["Cu", "3a", 0.4083, 0.075, 0.9097], ["Ge", "3a", 0, 0.286, 0.4991], ["S", "3a", 0.0379, 0.5199, 0.3892], ["S", "3a", 0.0931, 0.7626, 0.8316], ["S", "3a", 0.3298, 0.2375, 0.5051], ["S", "3a", 0.5166, 0.037, 0.2816]]}}, "measured": ["Measured at an unlisted temperature, in space group P3_1: a = 6.215 Å and c = 15.534 Å (Zeitschrift für Naturforschung B 34, 386, 1979; COD 7221250). The relaxed volume is 5.2% larger. The relaxed crystal is more symmetric than the measured one: its cell's shape differs by strains of up to 0.6%, and its atoms are displaced by up to 0.13 Å."], "notes_on_the_results": {"notes": ["Relaxed BaCu₂GeS₄: space group P3_121, 24 atoms in the primitive cell, 22.79 Å³ per atom, 4.24 g/cm³", "The crystal began in space group P3_1 with 24 atoms in the primitive cell, and ended within 0.03 Å of this higher symmetry.", "Neighbours: Ba has 8 S at 3.22 to 3.29 Å. Cu has 4 S (1 at 2.37, 2 at 2.38 and 1 at 2.43 Å) [CuS₄, with angles of 97 to 130°]. Ge has 4 S (2 at 2.28 and 2 at 2.29 Å) [GeS₄ tetrahedron, angles 105 to 117°]. S1 has 1 Ge at 2.28 Å, 2 Cu at 2.37 and 2.43 Å and 2 Ba at 3.28 and 3.29 Å. S2 has 1 Ge at 2.29 Å, 2 Cu at 2.38 Å and 2 Ba at 3.22 and 3.24 Å. The shortest Ba–Cu distance is 3.48 Å and Cu–Ge 3.73 Å.", "DFT ends in this structure both from the starting structure and from a learned potential's guess.", "Formation energy: −0.776 eV per atom, from bcc Ba (space group Im-3m), fcc Cu (space group Fm-3m), Ge (space group Fd-3m) and orthorhombic S₈ (space group Fddd).", "Magnetism: no moments survive from a start with parallel spins.", "Band gap (revPBE): 0.87 eV, indirect, from a point near k = (0, 0, 0.17) to Γ. At their nearest, the two edges' k-points lie 0.07 Å⁻¹ apart. The least direct gap is 0.88 eV, at Γ. Here k is in the reciprocal axes of the conventional cell."], "on_the_method": {"caveats": ["It was published in P3₁, but has P3₁21 within 0.1 Å."]}}, "run_times": {"this_calculation": ["The learned potential PET-MAD, first guess at the structure, which DFT may not use (24 atoms): 11 s on 4 vCPUs (Intel Xeon).", "revPBE single point, 4 runs (24 atoms): from 29 s (72 k-points) to 40 s (32 k-points, spin-polarised) on 4 vCPUs (AMD EPYC), summing to 2.4 min.", "revPBE relaxation, 3 runs (24 atoms): from 10 s (32 k-points, 2 steps) to 23 s (50 k-points, 3 steps) on 16 vCPUs (AMD EPYC), summing to 45 s.", "revPBE relaxation (24 atoms, 12 k-points, 4 steps): 17 s on 4 vCPUs (AMD EPYC).", "revPBE single point with band energies (24 atoms, 50 k-points, bands at 51 k-points): 17 s on 16 vCPUs (AMD EPYC).", "revPBE single point with band energies, 2 runs (24 atoms, 50 k-points): 40 s (bands at 7 k-points) and 47 s (bands at 10 k-points) on 4 vCPUs (AMD EPYC).", "Together these used 34 vCPU-minutes."]}}